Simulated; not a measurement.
{"material": "amorphous C₅₈H₃₂Si₁₀ at 2.470 g/cm³", "nominal_atomic_percent": {"C": 58.0, "H": 32.0, "Si": 10.0}, "how_its_cells_were_made": "Learned potentials (NEPs) cooled 6 melts of about 130 atoms (starting temperature 4000 K) at 8.8 K/ps, at the stated density. Of several coolings of each, the amorphous one of lowest energy was annealed by the learned potential PET-MAD. The amorphous ones were 5 from NEP89. VASP, in r²SCAN+rVV10 without spin, then relaxed each glass's atoms at 0 K. Springs hindered gas molecules from forming while it was hot. The density is an input. So fast a quench leaves far more dangling bonds than a real film has, and the composition may really crystallise or unmix.", "remarks": ["Some of these results are doubtful; see the notes after them."], "cell": "Number 3 of 5. One cell's values scatter about the glass's.", "atoms_in_the_cell": {"C": 76, "H": 42, "Si": 13}, "structure": {"method": "A learned potential's quench, last relaxed in r²SCAN+rVV10 by our DFT code.", "cubic_cell_side_angstrom": 9.61, "positions_angstrom": {"C": [[8.48, 6.48, 7.24], [1.43, 1.86, 3.32], [0.83, 4.04, 4.22], [8.25, 7.7, 8.14], [8.65, 7.34, 0.01], [1.35, 0.84, 2.23], [0.63, 8.05, 1.71], [1.35, 6.19, 3.27], [7.49, 0.34, 6.02], [6.03, 3.58, 2.64], [6.12, 8.4, 2.72], [7.96, 2.76, 3.73], [4.71, 0.72, 6.26], [7.62, 7.22, 1.14], [8.93, 0.03, 6.26], [3.58, 3.47, 9.0], [8.12, 4.91, 2.39], [8.45, 5.52, 3.74], [7.7, 2.84, 6.23], [9.04, 8.95, 7.68], [4.87, 3.01, 8.33], [2.2, 6.9, 5.59], [5.92, 6.03, 2.52], [5.25, 9.1, 5.85], [0.1, 9.05, 5.1], [8.72, 0.46, 8.61], [3.33, 0.85, 6.7], [8.1, 4.62, 9.27], [6.98, 1.26, 1.51], [7.9, 2.5, 1.31], [7.02, 8.37, 1.64], [3.43, 1.35, 0.58], [7.69, 4.88, 4.85], [3.33, 2.84, 0.74], [0.93, 3.46, 5.46], [5.0, 3.08, 6.8], [6.84, 5.21, 0.28], [4.95, 5.95, 7.56], [8.64, 5.12, 7.93], [1.63, 2.28, 5.58], [5.85, 1.23, 2.35], [6.63, 8.92, 5.82], [2.7, 2.25, 6.54], [4.4, 5.76, 4.91], [1.31, 3.26, 3.11], [0.31, 5.46, 4.15], [7.17, 5.87, 1.63], [5.45, 4.73, 3.02], [0.89, 9.06, 2.8], [4.33, 2.33, 3.88], [4.88, 7.03, 4.65], [5.41, 9.59, 2.98], [4.4, 8.03, 5.53], [7.52, 3.49, 2.43], [8.11, 3.1, 9.42], [4.07, 3.44, 4.62], [2.04, 8.67, 3.77], [5.95, 7.18, 3.55], [2.39, 9.35, 6.22], [3.07, 7.96, 6.24], [3.69, 3.42, 6.09], [4.53, 4.67, 4.09], [7.72, 3.55, 4.93], [1.1, 6.67, 1.84], [9.23, 9.19, 3.68], [5.22, 9.12, 8.87], [2.62, 0.46, 1.47], [2.17, 7.19, 4.09], [6.92, 1.61, 6.21], [1.6, 9.52, 4.94], [5.33, 2.38, 2.91], [5.57, 1.78, 6.37], [1.51, 1.34, 4.59], [7.49, 0.04, 1.16], [9.44, 8.39, 0.68], [8.78, 0.07, 0.49]], "H": [[5.4, 8.36, 8.12], [5.3, 6.89, 7.16], [4.48, 1.16, 0.85], [7.38, 1.84, 3.83], [7.41, 3.53, 7.01], [4.7, 6.1, 8.6], [0.75, 4.07, 0.55], [9.07, 4.8, 1.87], [6.89, 7.12, 4.09], [5.13, 6.34, 1.82], [1.61, 9.37, 6.99], [4.14, 3.15, 1.41], [7.7, 0.79, 8.37], [5.81, 5.29, 7.48], [7.01, 7.92, 5.69], [2.11, 5.41, 3.16], [6.39, 5.96, 9.25], [2.25, 9.23, 0.85], [7.3, 5.44, 5.66], [5.69, 3.86, 6.52], [8.27, 6.59, 3.65], [7.19, 7.94, 8.13], [3.16, 6.95, 3.73], [5.13, 2.0, 8.66], [3.99, 6.24, 0.99], [3.66, 4.55, 9.09], [8.5, 8.43, 3.43], [7.29, 2.71, 8.82], [9.44, 0.98, 6.44], [7.63, 6.51, 6.58], [0.47, 8.64, 7.84], [8.99, 2.45, 3.63], [5.17, 8.62, 0.22], [0.14, 7.96, 5.25], [8.73, 0.53, 3.51], [6.07, 0.19, 8.88], [5.66, 3.62, 8.75], [3.8, 7.74, 2.03], [5.34, 0.15, 4.06], [3.9, 1.39, 4.17], [6.1, 4.44, 0.47], [8.74, 2.58, 6.43]], "Si": [[1.98, 3.88, 1.49], [1.81, 5.87, 8.21], [2.02, 3.05, 8.05], [2.54, 6.06, 0.8], [3.55, 9.02, 2.69], [3.48, 5.42, 6.46], [0.05, 2.11, 8.7], [0.01, 5.75, 0.09], [3.58, 0.34, 8.59], [0.44, 4.33, 7.06], [0.51, 6.27, 6.0], [2.62, 7.89, 8.26], [9.6, 1.58, 1.24]]}}, "density": {"method": "It's an input.", "g_per_cm3": 2.47}, "pressure": {"method": "The static pressure at that density, in r²SCAN+rVV10 by our DFT code.", "known_error": "It was within 1.5 GPa of VASP's in 19 films. It depends on the quench, and isn't a prediction of a deposited film's stress.", "caution": "Some of these results are doubtful; see the notes after them.", "gpa": 14.0, "notes_on_the_results": {"caution": ["At this density the quenched network is strongly compressed, so the values below aren't those of a film that is free of stress."]}}, "thermal_conductivity": {"method": "Calculated by the harmonic theory of Allen and Feldman, in r²SCAN+rVV10 without spin, by our plane-wave PAW DFT code. That relaxed the cell's atoms again at its volume, to 0.003 eV/Å, and found its force constants by perturbation theory, at 500 eV and the k-point (¼, ¼, ¼). They were interpolated to 4×4×4 wavevectors. The long-ranged forces of the Born charges are left out in this cell, where the filled and empty levels at that k-point, which may be a defect's, lie within 0.5 eV, and the levels there are smeared by 0.05 eV. A mode's diffusivity sums its couplings to the others by the heat flux, and we gave that sum's delta function a Gaussian's standard deviation of 2.4 meV, which is four spacings of the lower half of the modes. The modes have Bose–Einstein statistics, and the structure is frozen at every temperature. Anharmonicity, the long free paths of sound waves, any electrons' heat and a film's interfaces are left out.", "known_error": "It failed its check, and can read far too low. For 17 films of silicon nitride, silicon and carbon at room temperature, it gave a median 0.7 of the measured value, and 0.4 to 1.0 for eight in ten. It told them apart no better than one constant does. Hydrogenated silicon came out at a third of the measured value, and a bulk diamond-like carbon at under a tenth. Three carbon films read 0.8 to 1.5 at room temperature, and 0.4 to 0.9 at 100 K.", "cautions": ["Some of these results are doubtful; see the notes after them."], "at_300_k_w_per_m_k": 1.26, "along_x_y_and_z_at_300_k_w_per_m_k": [0.971, 1.68, 1.14], "by_temperature_w_per_m_k": {"100 K": 0.401, "150 K": 0.671, "200 K": 0.908, "250 K": 1.1, "300 K": 1.26, "400 K": 1.5, "500 K": 1.65, "600 K": 1.75}, "notes_on_the_results": {"cautions": ["In this cell, halving or doubling the Gaussian changes the value at 100 K by 16%."]}}, "notes_on_the_results": {"remarks": ["1 of the 6 melts ended with crystallites or stacked layers, and is left out."]}, "run_times": ["r²SCAN+rVV10 relaxation, perturbation theory and Allen–Feldman sums in our DFT code (131 atoms): 482 s on 16 vCPUs (AMD EPYC)."]}